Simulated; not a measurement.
{"formula": "K2TlLaBr6", "space_group": "R3", "property": "refractive index and optical absorption", "method": {"name": "r²SCAN with spin–orbit coupling, by independent particles, with the shift that would give HSE06's gap without the coupling, and without excitons, local fields or phonons", "program": "dft", "known_error": "In our tests it missed 15 measured gaps of compounds of Tl, Pb or Bi by 0.4 eV on average, mostly too low, and eight refractive indices were 4% too high."}, "notes": ["Each transition is smeared by 0.1 eV, which limits how well an onset is placed.", "r²SCAN misplaces the f levels of La, so the transitions from or to them are unreliable.", "In our tests on five halides of Tl or Pb, HSE06's gap with the coupling was 0.4 to 1.0 eV narrower than the measured one.", "The remaining notes are on the crystal's structure and ground state.", "Without spin–orbit coupling, the gap in r²SCAN+rVV10 of a halide of Tl or Pb is typically about 10% too narrow.", "With spin–orbit coupling a gap in r²SCAN+rVV10 is usually too narrow, so it needn't be nearer the real one than the gap without."], "structure": {"cell": {"a": 8.135, "c": 20.445}, "sites": [["K", "3a", 0, 0, 0], ["K", "3a", 0, 0, 0.4861], ["Tl", "3a", 0, 0, 0.2085], ["La", "3a", 0, 0, 0.6971], ["Br", "9b", 0.0028, 0.381, 0.4371], ["Br", "9b", 0.0532, 0.6682, 0.2722]], "relaxed_in": "r²SCAN+rVV10", "starting_structure": "a calculated one from the Alexandria database"}, "values": {"refractive_index_at_long_wavelengths": 1.75, "electronic_permittivity": 3.07, "refractive_index_at_589_nm": 1.79, "refractive_index_at_589_nm_by_polarisation": {"across c": 1.8, "along c": 1.78}, "birefringence_at_long_wavelengths": 0.017, "birefringence_at_589_nm": 0.019, "abbe_number": 26, "onset_of_direct_absorption_at_1_per_μm_eV": 4.77, "onset_above_band_gap_eV": 0.1, "onset_of_direct_absorption_at_10_per_μm_eV": 5.02, "direct_absorption_at_589_nm_per_μm": 0, "efficiency_of_an_ideal_solar_cell_0.5_μm_thick_by_direct_absorption_percent": 0.0}, "ground_state": {"method": "r²SCAN+rVV10", "program": "dft", "energy_above_hull_meV_per_atom": 76, "magnetic_order": "none"}, "notes_on_the_results": {"notes": ["Every transition is moved up by 0.99 eV, which without the coupling would make the least direct gap 4.89 eV, as in HSE06. The coupling narrows r²SCAN's least direct gap by 0.12 eV, to 3.78 eV, which the shift makes 4.77 eV. It narrows r²SCAN's band gap by 0.13 eV, and the same change turns the 4.81 eV in HSE06 into 4.67 eV.", "Up to 12 eV, the mean ε₂, smoothed by 0.1 eV, has peaks of 4.2 at 6.7 eV and 3.3 at 9.9 eV.", "Without the coupling, by the same functional and shift, absorption would reach 1 per μm at 4.91 eV, which is 0.10 eV above its band gap of 4.81 eV; the index at 589 nm would be 1.78; the Abbe number would be 27.7; a film's efficiency would be 0.0%.", "HSE06's own gap with the coupling is 4.48 eV, where this spectrum takes 4.67."]}, "run_times": {"this_property": ["r²SCAN single point, 2 runs (10 atoms): 8 s (3×3×3 k-mesh) and 22 s (5×5×5 k-mesh) on 4 vCPUs (Intel Xeon).", "r²SCAN single point with band energies, 2 runs (10 atoms, 3×3×3 k-mesh): 24 s (bands at 33 k-points) and 35 s (bands at 43 k-points) on 4 vCPUs (Intel Xeon).", "HSE06 single point with band energies (10 atoms, 16 k-points, bands at 2 k-points): 24 s on 16 vCPUs (Intel Xeon).", "r²SCAN+SOC single point with band energies (10 atoms, 3×3×3 k-mesh, with a search for the band edges over many further k-points): 13 s on 16 vCPUs (Intel Xeon).", "r²SCAN+SOC single point with independent-particle optics (10 atoms, 50 k-points, 1,350-point k-mesh for the optics, 240 bands): 8.6 min on 16 vCPUs (Intel Xeon).", "r²SCAN single point with independent-particle optics (10 atoms, 50 k-points, 1,350-point k-mesh for the optics, 120 bands): 84 s on 16 vCPUs (Intel Xeon).", "r²SCAN single point with independent-particle optics (10 atoms, 50 k-points, 120 bands, k·p interpolation between the k-points): 53 s on 4 vCPUs (Intel Xeon).", "Together these used 3.0 vCPU-hours."]}}